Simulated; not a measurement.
{"title": "On bare β-Ga₂O₃(010), one Ga atom takes 3 OCH₃", "sort": "removal by an acid", "process": "A model of a step in thermal atomic layer etching. Materials and reagents are varied systematically, so this pair needn't be a known or workable etch.", "surface": "bare β-Ga₂O₃(010). The reacting atom is one of the top Ga atoms, chosen for its low coordination. It starts with 3 O as neighbours.", "notation": "Each energy is that of its equation's right side less the left, so it's negative where energy is released. What isn't in square brackets is a gas.", "series": [{"series": "On oxides, a metal atom takes 3 OCH₃", "what_changes": "the surface", "here": "bare β-Ga₂O₃(010)"}, {"series": "On bare β-Ga₂O₃(010), one Ga atom takes 3 of an anionic ligand", "what_changes": "the ligand", "here": "OCH₃"}, {"series": "On bare β-Ga₂O₃(010), one Ga atom takes one OCH₃ after another", "what_changes": "their number", "here": 3}, {"series": "On oxides, a metal atom takes as many OCH₃ as its valence", "what_changes": "the surface", "here": "bare β-Ga₂O₃(010)"}], "method": {"slab": "The slab was cut from the bulk crystal, with 6 planes, of which the lowest 2 are held. Its back is bare and relaxed. For this record DFT relaxed all but the 40 held atoms of the slab's 120 (Ga₄₈O₇₂), in a periodic cell of 11.59 by 12.21 Å at 104° (1.37 nm²) that is 27.5 Å high.", "dft": "Plane-wave PAW DFT in our DFT code, with a cutoff of 570 eV (around which the plane waves fade out), the Γ point alone, Gaussian smearing of 0.02 eV and a dipole correction. Each gas is one molecule in a box, at the same cutoff. Structures were converged on r²SCAN+rVV10's own forces, to 0.03 eV/Å unless a doubt says otherwise, by our optimiser, in which a learned potential only chooses the next point. Each energy is then a single point with a search for lower electronic states, magnetic ones included. The values in HSE06-D3(BJ), rev-vdW-DF2, RPBE and ωB97M-V are such single points on r²SCAN+rVV10's structures, and not those methods' own minima or saddles. RPBE has no dispersion term, so can put a state that dispersion binds, as it does a large adsorbed molecule, far too high.", "search": "Each changed surface was searched with the potential PET-MAD-S 1.6, learned from r²SCAN without spin, with D3(BJ) added, in 432 to 576 relaxations from random starts, short hot dynamics, ligands placed anew, hops of anions and hops of protons. Only forms in which every ligand is whole and bonded to the reacting atom, and no other metal atom has moved by over 1.6 Å, were counted. Those counts include a deeper search, from new starts and with more moves of anions, for the surface with 2 OCH₃ on its Ga atom and 2 H on its O atoms, the surface with 3 OCH₃ on its Ga atom and 3 H on its O atoms and the surface without its Ga atom and with 3 H in its place. The vacancy was also searched without the limit on moves, which gained 0.1 eV at most. Molecules' shapes and spins were searched with the learned potential OrbMol-v2. DFT relaxed the lowest one or few of each, and its own lowest is given. A lower form may exist.", "crystal": "The bulk crystal is Ga₂O₃ in the space group C2/m, relaxed in r²SCAN+rVV10, with a 7×7×4 mesh of k-points."}, "known_errors": ["This sort missed our check against whether acetylacetone etches oxide powders continuously, a little or not at all, which tests only an order. Over 9 cases, the energy of an atom's whole removal from one flat face in r²SCAN+rVV10 put 7 of 20 like pairs (35%) in the measured order, where the mark was 75% and chance gives 50%. So these energies alone don't tell which oxides an acid etches. No other acid was tested. Split afterwards, 4 of 6 pairs of one valence were right, but only 3 of the other 14. The likely reason is that these energies lack the entropy of the gas that is used up, and so favour a metal that takes more ligands.", "A search with twice the effort and another seed led DFT to a form of one of the changed surfaces over 0.1 eV lower in 11 of 46 repeated cases (by up to 1.33 eV). Those repeats were made without any deeper search. On halides, slabs with 1.5 to 2.1 times the atoms changed 12 cases' energies by 0.076 eV on average (2.1% of their mean size), and by at most 0.22. VASP, on the same structures and where it found the same total moments, changed 26 cases' energies by 0.035 eV on average (1.3% of their mean size), and by at most 0.18. A finer k-mesh changed 24 cases' energies by 0.007 eV on average (0.2% of their mean size), and by at most 0.08.", "With two or more ligands on the atom, one search alone can miss a far lower form. ", "Molecules and crystals passed our check of the changes between like cases, against measured or tabulated enthalpies, which include the vibrations that these energies lack. r²SCAN+rVV10's mean errors, with their shares of the enthalpies' mean size, were 0.17 eV (5%) for 19 sublimations of halides, 0.10 eV (9%) for 13 gaseous dimers and adducts, 0.31 eV (33%) for 9 gas reactions that each exchange two to four F for Cl (half of it from InF₃ alone) and 0.33 eV (35%) for 4 reactions that form gaseous acetylacetonates. In the first two groups its values mostly lie above the enthalpies. On r²SCAN+rVV10's structures the four shares were 4, 8, 50 and 52% in HSE06-D3(BJ); 11, 10, 39 and 46% in rev-vdW-DF2; 43, 42, 41 and 53% in RPBE; 4, 5, 35 and 24% in ωB97M-V.", "Energies are electronic ones, extrapolated to no smearing, with no zero-point, thermal or entropy terms and no spin–orbit coupling. They hold for this slab and coverage, and the slab's size wasn't varied for this case.", "These are differences between minima. No barrier was calculated, nor any decomposition of the ligands, and each gas is the one written molecule, though some would condense or form larger ones."], "values": [{"quantity": "energy to take up the last ligand from its acid", "definition": "[the surface with 2 OCH₃ on its Ga atom and 2 H on its O atoms] + CH₃OH → [the surface with 3 OCH₃ on its Ga atom and 3 H on its O atoms]", "eV": {"r²SCAN+rVV10": -1.44, "HSE06-D3(BJ)": -1.29, "rev-vdW-DF2": -1.22, "RPBE": -0.37, "ωB97M-V": -1.38}, "agreement": "The 4 methods with dispersion agree on the sign, and span 0.22 eV, or 15% of r²SCAN+rVV10's value. RPBE, without dispersion, has the same sign as r²SCAN+rVV10."}, {"quantity": "energy for the atom to leave with its ligands", "definition": "[the surface with 3 OCH₃ on its Ga atom and 3 H on its O atoms] → [the surface without its Ga atom and with 3 H in its place] + Ga(OCH₃)₃", "eV": {"r²SCAN+rVV10": 5.14, "HSE06-D3(BJ)": 4.94, "rev-vdW-DF2": 4.29, "RPBE": 1.9, "ωB97M-V": 5.15}, "agreement": "The 4 methods with dispersion agree on the sign, and span 0.86 eV, or 17% of r²SCAN+rVV10's value. RPBE, without dispersion, has the same sign as r²SCAN+rVV10."}, {"quantity": "energy of the whole removal from this site", "definition": "[the starting surface] + 3 CH₃OH → [the surface without its Ga atom and with 3 H in its place] + Ga(OCH₃)₃", "eV": {"r²SCAN+rVV10": -1.96, "HSE06-D3(BJ)": -1.86, "rev-vdW-DF2": -1.88, "RPBE": -1.89, "ωB97M-V": -1.9}, "agreement": "The 4 methods with dispersion agree on the sign, and span 0.10 eV, or 5% of r²SCAN+rVV10's value. RPBE, without dispersion, has the same sign as r²SCAN+rVV10."}, {"quantity": "energy of the whole removal from the bulk crystal", "definition": "[one Ga atom's share of the bulk crystal] + 3 CH₃OH → Ga(OCH₃)₃ + 1.5 H₂O", "eV": {"r²SCAN+rVV10": 2.02, "HSE06-D3(BJ)": 2.01, "rev-vdW-DF2": 1.65, "RPBE": 1.03, "ωB97M-V": 2.03}, "agreement": "The 4 methods with dispersion agree on the sign, and span 0.38 eV, or 19% of r²SCAN+rVV10's value. RPBE, without dispersion, has the same sign as r²SCAN+rVV10."}, {"quantity": "dimerisation energy of the product", "definition": "2 Ga(OCH₃)₃ → (Ga(OCH₃)₃)₂", "eV": {"r²SCAN+rVV10": -2.2, "HSE06-D3(BJ)": -2.07, "rev-vdW-DF2": -1.85, "RPBE": -1.21, "ωB97M-V": -2.17}, "agreement": "The 4 methods with dispersion agree on the sign, and span 0.35 eV, or 16% of r²SCAN+rVV10's value. RPBE, without dispersion, has the same sign as r²SCAN+rVV10."}], "notes": ["With 2 OCH₃, 1 of the surface's own O has changed site. That state's energy includes this, on which the methods can differ much.", "With 3 OCH₃, 1 of the surface's own O has changed site. That state's energy includes this, on which the methods can differ much.", "Around the vacancy, 1 of the surface's own O has changed site. That state's energy includes this, on which the methods can differ much."], "states": {"about": "All of these are r²SCAN+rVV10's, unless a key names another method. An atom's number is its place in the cell, and a bonded neighbour is any atom within about 1.3 times the sum of the covalent radii. A slab's gap and edges are those of the whole thin slab at its k-points, surface states and underside included, so they aren't the material's own. Where a molecule has no bound empty level, its LUMO is a state of its box. The dipole is the whole cell's, and is positive where its positive end is on top. Numbers differ from state to state. Positions are those of the reacting atom, its ligands and their bonded neighbours, or of the atoms around a vacancy, with the vacuum along +z.", "each": [{"state": "the starting surface", "formula": "Ga₄₈O₇₂", "bonded_neighbours_Å": {"Ga104": "O111 1.73, O116 1.79, O98 1.83"}, "bonds_that_tie_it_to_the_surface_Å": {"Ga104": [1.73, 1.79, 1.83]}, "bader_charges_e": {"Ga104": 1.85}, "gap_eV": {"r²SCAN+rVV10": 1.92, "HSE06-D3(BJ)": 3.11}, "band_edges_from_the_vacuum_eV": {"r²SCAN+rVV10": {"highest_filled": -6.41, "lowest_empty": -4.48}, "HSE06-D3(BJ)": {"highest_filled": -7.19, "lowest_empty": -4.08}}, "dipole_e_Å": 0.0, "positions_Å": "O98 4.44 11.78 12.22; Ga104 4.29 10.41 13.43; O111 2.68 9.92 13.80; O116 5.84 9.57 13.76"}, {"state": "the surface with 2 OCH₃ on its Ga atom and 2 H on its O atoms", "formula": "Ga₄₈C₂H₈O₇₄", "other_starts_relaxed_by_dft_lie_higher_by_eV": [0.03, 0.27, 1.03, 1.09, 1.17, 1.31], "bonded_neighbours_Å": {"Ga104": "O116 1.82, O98 1.82, O122 1.88, O128 1.93", "H121": "O111 0.97", "H127": "O120 1.05"}, "bonds_that_tie_it_to_the_surface_Å": {"Ga104": [1.82, 1.82]}, "ligands'_bonds_to_metal_atoms_Å": ["OCH₃: O122–Ga85 2.12, O122–Ga104 1.88", "OCH₃: O128–Ga102 1.95, O128–Ga104 1.93"], "rise_from_its_starting_place_Å": 0.28, "bader_charges_e": {"Ga104": 1.96, "O122": -1.22, "O128": -1.2, "sum over the ligands": -1.29}, "gap_eV": {"r²SCAN+rVV10": 1.91, "HSE06-D3(BJ)": 3.09}, "dipole_e_Å": 0.74}, {"state": "the surface with 3 OCH₃ on its Ga atom and 3 H on its O atoms", "formula": "Ga₄₈C₃H₁₂O₇₅", "other_starts_relaxed_by_dft_lie_higher_by_eV": [0.08, 0.36, 1.51, 1.52, 1.52, 1.74], "bonded_neighbours_Å": {"Ga104": "O116 1.86, O133 1.88, O98 1.89, O121 2.02, O127 2.09", "H126": "O118 1.05", "H132": "O111 0.97", "H138": "O110 1.02"}, "bonds_that_tie_it_to_the_surface_Å": {"Ga104": [1.86, 1.89]}, "ligands'_bonds_to_metal_atoms_Å": ["OCH₃: O121–Ga85 1.96, O121–Ga104 2.02", "OCH₃: O127–Ga102 1.85, O127–Ga104 2.09", "OCH₃: O133–Ga104 1.88"], "rise_from_its_starting_place_Å": 0.57, "bader_charges_e": {"Ga104": 2.0, "O121": -1.23, "O127": -1.23, "O133": -1.22, "sum over the ligands": -2.02}, "gap_eV": {"r²SCAN+rVV10": 1.96, "HSE06-D3(BJ)": 3.15}, "band_edges_from_the_vacuum_eV": {"r²SCAN+rVV10": {"highest_filled": -5.44, "lowest_empty": -3.48}, "HSE06-D3(BJ)": {"highest_filled": -6.23, "lowest_empty": -3.08}}, "dipole_e_Å": 0.73, "positions_Å": "Ga85 1.64 9.92 12.30; O98 4.39 11.84 12.36; Ga102 7.06 12.98 13.74; Ga104 4.62 10.95 14.00; O110 2.74 13.76 13.82; O111 -0.15 11.91 14.85; O116 5.89 9.60 13.82; O118 5.96 6.08 13.76; O121 3.03 9.74 13.66; C122 2.72 9.07 14.88; H123 2.03 9.64 15.49; H124 2.31 8.07 14.70; H125 3.65 8.91 15.46; H126 6.98 5.97 13.94; O127 6.22 11.89 14.96; C128 6.90 11.19 16.01; H129 6.17 10.62 16.59; H130 7.65 10.51 15.60; H131 7.36 11.92 16.68; H132 -0.70 12.65 15.15; O133 3.50 11.82 15.23; C134 3.78 12.10 16.59; H135 2.96 12.70 17.00; H136 3.85 11.18 17.18; H137 4.71 12.67 16.71; H138 3.19 13.13 14.48"}, {"state": "CH₃OH", "formula": "CH₄O", "bonded_neighbours_Å": {"H1": "O2 0.96"}, "bader_charges_e": {"H1": 0.56, "O2": -1.11}}, {"state": "the surface without its Ga atom and with 3 H in its place", "formula": "Ga₄₇H₃O₇₂", "other_starts_relaxed_by_dft_lie_higher_by_eV": [0.09, 0.23], "bonded_neighbours_Å": {"H120": "O98 0.98", "H121": "O110 0.97", "H122": "O115 0.97", "O98": "H120 0.98, Ga64 1.88, Ga88 1.96", "O115": "H122 0.97, Ga107 1.87, Ga86 2.17", "Ga85": "O99 1.89, O71 1.91, O93 1.95, O75 1.95, O114 1.97", "Ga88": "O109 1.82, O70 1.94, O98 1.96, O96 1.98, O113 2.21", "Ga86": "O111 1.84, O72 1.92, O94 2.00, O100 2.02, O115 2.17", "Ga101": "O109 1.77, O112 1.84, O99 1.89, O110 1.98", "O110": "H121 0.97, Ga103 1.92, Ga101 1.98", "Ga103": "O111 1.78, O97 1.87, O114 1.88, O110 1.92"}, "gap_eV": {"r²SCAN+rVV10": 1.98, "HSE06-D3(BJ)": 3.16}, "dipole_e_Å": 0.21, "positions_Å": "Ga85 4.27 -1.89 12.07; Ga86 -1.05 -1.86 12.46; Ga88 6.83 1.89 12.49; O98 7.34 0.01 12.24; Ga101 4.10 1.10 13.76; Ga103 1.73 -1.05 13.75; O110 2.80 0.09 14.86; O115 -2.55 -2.35 13.94; H120 8.28 -0.10 12.50; H121 2.26 0.84 15.15; H122 -1.97 -2.25 14.71"}, {"state": "Ga(OCH₃)₃", "formula": "GaC₃H₉O₃", "other_starts_relaxed_by_dft_lie_higher_by_eV": [0.08], "bonded_neighbours_Å": {"Ga1": "O2 1.76, O12 1.76, O7 1.76"}, "bader_charges_e": {"Ga1": 1.86, "O2": -1.18, "O7": -1.18, "O12": -1.18}, "homo_lumo_gap_eV": {"r²SCAN+rVV10": 5.12, "HSE06-D3(BJ)": 6.21}, "positions_Å": "Ga1 8.48 8.50 9.61; O2 8.95 7.18 8.54; C3 9.52 7.47 7.26; H4 8.90 7.03 6.48; H5 9.62 8.54 7.07; H6 10.51 7.01 7.21; O7 8.72 10.17 9.11; C8 8.36 11.24 9.98; H9 7.83 10.90 10.88; H10 9.26 11.78 10.29; H11 7.71 11.93 9.44; O12 7.77 8.15 11.18; C13 7.57 6.80 11.59; H14 6.50 6.62 11.73; H15 7.95 6.07 10.86; H16 8.08 6.63 12.54"}, {"state": "H₂O", "formula": "H₂O", "bonded_neighbours_Å": {"H1": "O2 0.96"}, "bader_charges_e": {"H1": 0.57, "O2": -1.14}}, {"state": "(Ga(OCH₃)₃)₂", "formula": "Ga₂C₆H₁₈O₆", "other_starts_relaxed_by_dft_lie_higher_by_eV": [0.11], "bonded_neighbours_Å": {"Ga1": "O12 1.77, O2 1.78, O7 1.91, O18 1.93", "Ga17": "O28 1.77, O23 1.78, O18 1.91, O7 1.93"}, "bader_charges_e": {"Ga1": 1.94, "Ga17": 1.94, "O28": -1.2}}]}, "run_times": ["r²SCAN+rVV10 relaxation in our DFT code, with the learned potential PET-MAD choosing the steps, 21 runs (120 to 138 atoms): 52 to 124 s each on 16 vCPUs (AMD EPYC, Intel Xeon).", "r²SCAN+rVV10 single point in our DFT code, with a search for lower electronic states, 21 runs (120 to 138 atoms): 66 to 182 s each on 16 vCPUs (AMD EPYC, Intel Xeon).", "search for low forms with the learned potential PET-MAD and D3(BJ), 9 runs (122 to 138 atoms): 1,211 to 3,270 s each on 16 vCPUs (AMD EPYC, Intel Xeon).", "search for low forms with the learned potential PET-MAD and D3(BJ) (120 atoms): 2,287 s on 32 vCPUs (AMD EPYC).", "rev-vdW-DF2 single point in our DFT code, with a search for lower electronic states, 5 runs (120 to 138 atoms): 42 to 400 s each on 16 vCPUs (AMD EPYC, Intel Xeon).", "RPBE single point in our DFT code, with a search for lower electronic states, 5 runs (120 to 138 atoms): 30 to 159 s each on 16 vCPUs (AMD EPYC, Intel Xeon).", "HSE06-D3(BJ) single point in our DFT code, with a search for lower electronic states, 2 runs (120 to 122 atoms): 12 to 14 s each on one H200.", "ωB97M-V single point in our DFT code, with a search for lower electronic states, 2 runs (120 to 122 atoms): 27 to 41 s each on one H200.", "HSE06-D3(BJ) single point in our DFT code, with a search for lower electronic states, 2 runs (132 to 138 atoms): 778 to 1,210 s each on 16 vCPUs (Intel Xeon).", "ωB97M-V single point in our DFT code, with a search for lower electronic states, 2 runs (132 to 138 atoms): 1,555 to 1,565 s each on 16 vCPUs (AMD EPYC, Intel Xeon).", "search for a molecule's low forms with the learned potential OrbMol-v2, 4 runs (3 to 31 atoms): 8 to 297 s each on 8 vCPUs (AMD EPYC, Intel Xeon).", "r²SCAN+rVV10 relaxation of a molecule in our DFT code, with the learned potential OrbMol-v2 choosing the steps, 6 runs (3 to 32 atoms): 14 to 183 s each on 16 vCPUs (AMD EPYC, Intel Xeon).", "r²SCAN+rVV10 single point of a molecule in our DFT code, with a search for lower electronic states, 3 runs (3 to 16 atoms): 32 to 48 s each on 8 vCPUs (AMD EPYC).", "rev-vdW-DF2 single point of a molecule in our DFT code, with a search for lower electronic states, 2 runs (3 to 6 atoms): 18 to 20 s each on 8 vCPUs (AMD EPYC).", "RPBE single point of a molecule in our DFT code, with a search for lower electronic states, 2 runs (3 to 6 atoms): 11 to 15 s each on 8 vCPUs (AMD EPYC).", "HSE06-D3(BJ) single point of a molecule in our DFT code, with a search for lower electronic states, 2 runs (3 to 6 atoms): 20 to 24 s each on 8 vCPUs (AMD EPYC).", "ωB97M-V single point of a molecule in our DFT code, with a search for lower electronic states, 2 runs (3 to 6 atoms): 66 to 80 s each on 8 vCPUs (AMD EPYC).", "ωB97M-V single point in our DFT code, with a search for lower electronic states (122 atoms): 35 s on one H100.", "r²SCAN+rVV10 single point of a molecule in our DFT code, with a search for lower electronic states, 3 runs (16 to 32 atoms): 43 to 111 s each on 16 vCPUs (AMD EPYC, Intel Xeon).", "rev-vdW-DF2 single point of a molecule in our DFT code, with a search for lower electronic states, 2 runs (16 to 32 atoms): 30 to 42 s each on 16 vCPUs (AMD EPYC, Intel Xeon).", "RPBE single point of a molecule in our DFT code, with a search for lower electronic states, 2 runs (16 to 32 atoms): 14 to 22 s each on 16 vCPUs (AMD EPYC).", "HSE06-D3(BJ) single point of a molecule in our DFT code, with a search for lower electronic states, 2 runs (16 to 32 atoms): 11 to 14 s each on one H200.", "ωB97M-V single point of a molecule in our DFT code, with a search for lower electronic states, 2 runs (16 to 32 atoms): 20 to 22 s each on one H200.", "HSE06-D3(BJ) single point in our DFT code, with a search for lower electronic states (122 atoms): 21 s on one H100.", "r²SCAN+rVV10 single point of the bulk crystal in our DFT code, with a search for lower electronic states (10 atoms): 12 s on 16 vCPUs (AMD EPYC).", "rev-vdW-DF2 single point of the bulk crystal in our DFT code, with a search for lower electronic states (10 atoms): 10 s on 16 vCPUs (AMD EPYC).", "RPBE single point of the bulk crystal in our DFT code, with a search for lower electronic states (10 atoms): 10 s on 16 vCPUs (AMD EPYC).", "HSE06-D3(BJ) single point of the bulk crystal in our DFT code, with a search for lower electronic states (10 atoms): 19 s on one H100.", "ωB97M-V single point of the bulk crystal in our DFT code, with a search for lower electronic states (10 atoms): 25 s on one H100."]}